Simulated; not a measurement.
{"formula": "Y2CrCoSi2C", "space_group": "Cm", "property": "orbital make-up of the electronic states", "method": {"name": "r²SCAN, with Löwdin's projections of the states", "program": "our DFT code", "known_error": "In our tests on 61 crystals, our DFT code and VASP agreed within 0.05 eV on a centre and 1 point on a share nine times in ten, but another choice of orbitals often changes a share by 10 to 60% of itself, and typically moves a centre by 0.1 eV, or by 0.3 for an early metal's d and 0.7 for a metal's p."}, "notes": ["Our DFT code projects the states on free atoms' orbitals, made orthogonal by Löwdin's method, and our own script averages over energy, so counts and shares are approximate.", "A shell's centre is the mean energy of the middle 80% of its filled states, over all its element's atoms, and its marks are the means around their 10% and 90% points. Its count includes its share of the bonds, so a formally empty shell has one too.", "Energies are from the Fermi level, and states are counted down to −12 eV, or −17 for Y 4d, Cr 3d, Si 3p and C 2p. A shell may have gaps between its marks, so its centre is a mean and needn't be a level. Weight in a distant band can pull a mark far out, and the centre too.", "Densities of states are of both spins, and are converged to about 5%, except beside narrow peaks and in dips. Those at the Fermi level are averaged over about 0.1 eV, so beside a steep edge they take in its tail.", "The rest of the states lies in shells that aren't named, such as most elements' outer s, or in no orbital, as between the atoms. Most metals' empty p shells aren't projected on, so their neighbours' counts and shares take in part of that weight.", "The d shell of Y is wide enough to take in part of the neighbours' states, so its weight in the filled states and at the Fermi level can be too high.", "The remaining notes are on the crystal's structure and ground state.", "r²SCAN puts the magnetic metals Cr, Fe and Co too low in energy beside many of their compounds, so one that has been made can seem unstable, most of all where that element is among its competing phases.", "r²SCAN can give a metal moments that are too large, or that the real one lacks, and can choose the wrong order."], "structure": {"cell": {"a": 10.698, "b": 3.916, "c": 6.84, "beta": 129.31}, "sites": [["Y", "2a", 0, 0, 0], ["Y", "2a", 0.1237, 0, 0.5843], ["Cr", "2a", 0.3619, 0, 0.1993], ["Co", "2a", 0.7651, 0, 0.3838], ["Si", "2a", 0.4011, 0, 0.5829], ["Si", "2a", 0.7073, 0, 0.9909], ["C", "2a", 0.5626, 0, 0.2924]], "relaxed_in": "r²SCAN", "starting_structure": "a calculated one from the Open Quantum Materials Database"}, "values": {"filled_shells": {"Y 4d": {"electrons_per_atom": 2.1, "centre_eV": null, "lower_mark_eV": null, "upper_mark_eV": -0.5}, "Cr 3d": {"electrons_per_atom": 5.2, "centre_eV": -2.16, "lower_mark_eV": -4.8, "upper_mark_eV": -0.6}, "Co 3d": {"electrons_per_atom": 7.9, "centre_eV": -2.17, "lower_mark_eV": -4.0, "upper_mark_eV": -0.7}, "Si 3p": {"electrons_per_atom": 3.0, "centre_eV": -3.1, "lower_mark_eV": -5.5, "upper_mark_eV": -1.3}, "C 2p": {"electrons_per_atom": 3.2, "centre_eV": -3.58, "lower_mark_eV": -4.7, "upper_mark_eV": -1.7}}, "states_at_the_fermi_level_per_eV_per_atom": 0.4, "mean_states_per_eV_per_atom_in_ranges_from_the_fermi_level": {"−1.5 to 0 eV": 0.69, "−0.3 to 0 eV": 0.47, "0 to 0.3 eV": 0.35, "0 to 1.5 eV": 0.54}, "shares_at_the_fermi_level_percent": {"Cr 3d": 27, "Y 4d": 26, "Co 3d": 23, "Si 3p": 14, "C 2p": 3, "the rest": 6}, "states_at_the_fermi_level_per_eV_per_atom_of_its_element": {"Y 4d": 0.36, "Cr 3d": 0.74, "Co 3d": 0.64, "Si 3p": 0.2, "C 2p": 0.09}}, "ground_state": {"method": "r²SCAN", "program": "our DFT code", "energy_above_hull_meV_per_atom": 11, "magnetic_order": "ferrimagnetic"}, "notes_on_the_results": {"notes": ["Part of Y 4d lies far down, among the s bands, which pull its lower mark down to −8.4 eV, and can pull its centre too, which comes out at −2.86 eV, so neither is given as a value.", "Within 1.5 eV of the Fermi level the density of states, per eV and atom and averaged over about 0.1 eV, is highest (1.06) at −1.25 eV. Within 1.5 eV of the Fermi level it is lowest (0.33) at +0.10 eV."]}, "run_times": {"this_property": ["Our DFT code, r²SCAN single point with density of states (7 atoms, 11×11×11 k-mesh, 19×19×19 k-mesh for the density of states, spin-polarised): 4.5 min on 16 vCPUs (AMD EPYC)."]}}